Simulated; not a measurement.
{"title": "Electromigration: the electrons' wind on dissolved Co as it jumps into a vacancy of Cu", "method": "Plane-wave PAW DFT, at 570 eV with a Fermi–Dirac smearing of 0.1 eV and no spin–orbit coupling, in a cell of 64 sites at the cold lattice. r²SCAN relaxed this named jump's ends, from shaken starts, and its path, by a nudged elastic band of five images, and searched its start and top for lower electronic states. Other routes through the crystal weren't searched here. On a spline through that band, and with no further relaxation, 17 images (half of them by symmetry) gave self-consistent Hamiltonians on 5×5×5 k-points, which the program projected on s, p and d orbitals on 2×2×2. The highest energy is that of a parabola through the top three. The wind is from our own script, and not from that program. It sets each Hamiltonian into the infinite crystal, solves for the scattered waves at the Fermi level (broadened by 0.06 eV) to all orders, fills them as a current would with one relaxation time for all, in both spins, and sums their work on the atom and its yielding neighbours. Between images it interpolates the Hamiltonians by a cubic, and takes more points of that wherever the force peaks. PBEsol and RPBE take the same path, scaled to each one's own volume of the crystal, and start from the same spin state. In r²SCAN, PBEsol and RPBE we ran the images again and followed the atom's d shell. A search for lower states, which alone had fewer k-points, gave a further start at the first image and the middle one. Wherever an orbital's filling changed by over 0.2 between two images, or the shell's moment by over 0.5 μB, each one's state started a run at the other, and images were added between them unless both states lasted. The lowest state found is taken at each place, to within 2 meV. Each state has its own cubic, and a switch runs along a straight line between two Hamiltonians. This is a jump in the bulk, whereas atoms in a thin line mostly move along its boundaries and faces.", "our tests": "From cells of 64 sites to ones of 108 or 125, r²SCAN's K changed by 1 to 11% for the own atoms of Al, Cu and Mo, by 9 µΩ·cm (over half of a value near zero) for Rh's, and by 40% for Ni in NiAl. From about 100 sites to twice as many, it changed by 7% for that jump and by 4% for one of Al in CuAl2. Twice as many images changed it by 2% or less for Mn in Cu and Nb in Al3Nb, by 3 and 12 µΩ·cm (17% and nearly all, of values near zero) for Ir in IrAl and Rh in RhSi, and by 6 to 48% for Co in Cu, Rh, Ir, W and Co2Si, whose electronic state seems to switch on the way. A band of 11 images changed it by at most 5% in five crooked jumps, and twice the broadening raised Mo's by 11%. On unrelaxed jumps in PBEsol, a rough second route through the program's own linear response gave the force at the top within about 15% in Cu and Al and 35% in Mo. The single relaxation time is untested, and matters most where electrons and holes nearly cancel.", "lab check": "This method missed its lab check. Against 14 firmly measured effective charges times resistivities, nearly all in noble or simple metals, the main method had the wrong sign in 1 (sodium, whose cold cell distorted), and erred by a factor of 1.7 on average, with a wrong sign counted as tenfold. Against 14 less certain ones it had the wrong sign in 4, and the factor was 3.3. In transition metals its sign was wrong in 3 of 4. Most measurements include the direct force, and laboratories differ severalfold. We found none for Ru, Mo, Rh, Ir, W or a compound.", "host": {"formula": "Cu", "structure": "fcc", "space group": "Fm-3m (225)", "a, b and c in r²SCAN, Å": [3.576, 3.576, 3.576]}, "jump": {"sites": "from the Cu site to another", "length, Å": 2.53, "in units of a, b and c": [0.0, 0.5, 0.5]}, "result": {"about": "K is the current's work over the whole jump, divided by the jump's length, the charge e and the current density. It's negative where the atom is pushed along the electrons' flow, towards the anode, and K over the metal's resistivity is the wind's part of this jump's effective charge Z*. The field's direct force isn't in it. An element's measured Z* combines all the jumps that carry it through the crystal, and a solute's also has the flow of vacancies around it.", "the wind's coefficient K, in µΩ·cm, for a current along the jump": {"r²SCAN": -122, "PBEsol": -461, "RPBE": -256}, "K with the Fermi level 0.05 eV lower and higher, in r²SCAN": [-122, -122], "direction": "As calculated, with the current along the jump, the wind pushes it along the electrons' flow in each method, and their range is 121% of their mean. This record's doubts may reach the sign too.", "the size of its mean force at 10 MA/cm², in r²SCAN, eV/µm": 0.12, "the highest energy over the start, with no current, eV": {"r²SCAN": 0.75, "PBEsol": 0.95, "RPBE": 0.73}, "rates": {"about": "The common logarithm of (kT/h) exp(−E/kT), per second, for this jump once the vacancy is there, with the highest energy as E. The prefactor is assumed, so it may be a power of ten or two off. In our tests, larger cells changed such barriers by up to 7%, or by up to about 2.5 powers of ten at 105 °C.", "105 °C": {"r²SCAN": 2.9, "PBEsol": 0.2, "RPBE": 3.2}, "400 °C": {"r²SCAN": 7.5, "PBEsol": 6.0, "RPBE": 7.7}}}, "along the path, in r²SCAN": {"the atom's progress along the jump at each image, Å": [0.04, 0.15, 0.28, 0.42, 0.58, 0.75, 0.92, 1.1, 1.26, 1.43, 1.6, 1.78, 1.95, 2.11, 2.25, 2.37, 2.49], "energy at each image, eV": [0.0, 0.03, 0.11, 0.22, 0.38, 0.57, 0.68, 0.73, 0.75, 0.73, 0.68, 0.57, 0.38, 0.22, 0.11, 0.03, 0.0], "K in each stretch between images, µΩ·cm": [-63, -204, -87, -92, -102, -190, -128, -129, -129, -127, -190, -103, -91, -88, -204, -63], "its nearest atoms in r²SCAN, Å": {"at the start": ["4 Cu at 2.50", "2 Cu at 2.52", "3 Cu at 2.54", "1 Cu at 2.55", "1 Cu at 2.56"], "at the top": ["4 Cu at 2.35", "4 Cu at 2.72"]}, "its moment at each image, μB": [1.9, 1.9, 1.9, 1.9, 1.9, 1.9, 1.9, 2.0, 2.0, 2.0, 1.9, 1.9, 1.9, 1.9, 1.9, 1.9, 1.9], "the whole defect's resistivity, µΩ·cm per at.%": {"by our script, with Ziman's formula, along the jump": {"at the start": 2.71, "at the middle image": 3.38}, "at the start, as a mean over directions": {"by that formula": 2.76, "by the program's own solver, in r²SCAN": 2.81}}}, "the states of the atom's d shell": {"our tests": "Our tests above were made without following the states. With that, about 30% more images changed r²SCAN's K by at most 2 µΩ·cm (4%) for Co in Cu, Rh, Ir and W. A state that no start or search reaches would still be missed.", "r²SCAN": {"self-consistent runs": 16, "switches in the path's first half": [{"the atom's progress, Å": 0.24, "made": "where the two states' energies cross or tie", "largest change in one orbital's filling (or 0.4 of that in the moment, if more)": 0.73, "its share of K, with its mirror image's, µΩ·cm": -13}, {"the atom's progress, Å": 0.82, "made": "where the two states' energies cross or tie", "largest change in one orbital's filling (or 0.4 of that in the moment, if more)": 0.77, "its share of K, with its mirror image's, µΩ·cm": -10}]}, "PBEsol": {"self-consistent runs": 11, "switches in the path's first half": "none"}, "RPBE": {"self-consistent runs": 15, "switches in the path's first half": [{"the atom's progress, Å": 0.18, "made": "where the two states' energies cross or tie", "largest change in one orbital's filling (or 0.4 of that in the moment, if more)": 0.34, "its share of K, with its mirror image's, µΩ·cm": -6}, {"the atom's progress, Å": 0.89, "made": "where the two states' energies cross or tie", "largest change in one orbital's filling (or 0.4 of that in the moment, if more)": 0.54, "its share of K, with its mirror image's, µΩ·cm": -5}]}}, "doubts": ["Some of these results are doubtful; see the notes after them."], "series": ["The electrons' wind on dissolved Co in conductors for wiring", "The electrons' wind on atoms that jump 2.53 Å into a vacancy of Cu"], "structures, in r²SCAN": {"crystal": {"primitive vectors, Å": [[0.0, 1.7879, 1.7879], [1.7879, 0.0, 1.7879], [1.7879, 1.7879, 0.0]], "atoms, Å": ["Cu 0 0 0"], "supercell, in primitive vectors": [[4, 0, 0], [0, 4, 0], [0, 0, 4]]}, "the jump's two sites, Å": [[0.0, 0.0, 0.0], [0.0, 1.7879, 1.7879]], "the atom and its nearest at the start, from its first site": ["Co 0 0.027 0.026", "Cu 1.776 1.79 0.02", "Cu -1.777 1.79 0.021", "Cu 1.776 0.02 1.79", "Cu -1.778 0.02 1.79", "Cu -0.001 1.79 -1.776", "Cu -0.001 -1.775 1.79", "Cu 1.787 0.004 -1.784", "Cu -1.788 0.004 -1.784", "Cu -1.788 -1.784 0.004", "Cu 1.787 -1.784 0.004", "Cu 0 -1.783 -1.783", "Cu 0 3.55 0.023", "Cu 0 0.024 3.55", "Cu -3.574 0.003 0.003", "Cu 3.574 0.003 0.003", "Cu 0 0.002 -3.573", "Cu 0 -3.573 0.003"], "the atom and its nearest at the top, from its first site": ["Co 0 0.894 0.894", "Cu 1.954 1.823 -0.033", "Cu 1.954 -0.034 1.822", "Cu -1.955 -0.035 1.821", "Cu -1.954 1.822 -0.034", "Cu -0.001 -1.69 1.744", "Cu 0 1.742 -1.69", "Cu 0 0.046 3.478", "Cu 0 3.478 0.044", "Cu 1.77 0.01 -1.739", "Cu -1.77 1.777 3.527", "Cu 1.77 -1.74 0.01", "Cu -1.771 0.01 -1.74", "Cu 1.771 1.778 3.528", "Cu -1.77 3.528 1.778", "Cu -1.771 -1.741 0.01", "Cu 1.771 3.529 1.778", "Cu 0 3.543 3.543", "Cu 0 -1.755 -1.755"]}, "notes_on_the_results": {"doubts": ["In r²SCAN and RPBE the atom's d shell abruptly changes its filling, so K is rough. The straight line between two Hamiltonians is an assumption, and these runs can't say whether a real atom has such states. ", "The functionals differ widely here. A magnetic defect's scattering depends on how near each puts its spin-split levels to the Fermi level, so the first one's value is no surer than the others'."]}, "run_times": ["r²SCAN relaxation of the perfect crystal (1 atoms): 4 s on 8 vCPUs (AMD EPYC).", "r²SCAN relaxations and nudged elastic band in the DFT code (63 atoms): 6,706 s on 16 vCPUs (AMD EPYC).", "r²SCAN single points along a jump, with their models in local orbitals, in the DFT code (63 atoms): 4,548 s on 16 vCPUs (AMD EPYC).", "r²SCAN single points along a jump, with their models in local orbitals, in the DFT code (63 atoms): 705 s on one H100.", "PBEsol stresses of the perfect crystal, for its volume, in the DFT code (1 atoms): 5 s on 8 vCPUs (AMD EPYC).", "PBEsol single points along a jump, with their models in local orbitals, in the DFT code (63 atoms): 3,168 s on 16 vCPUs (Intel Xeon).", "PBEsol single points along a jump, with their models in local orbitals, in the DFT code (63 atoms): 362 s on one H100.", "RPBE stresses of the perfect crystal, for its volume, in the DFT code (1 atoms): 6 s on 8 vCPUs (AMD EPYC).", "RPBE single points along a jump, with their models in local orbitals, in the DFT code (63 atoms): 6,095 s on 16 vCPUs (AMD EPYC).", "RPBE single points along a jump, with their models in local orbitals, in the DFT code (63 atoms): 552 s on one H100.", "r²SCAN residual resistivity in the DFT code (63 atoms): 230 s on 16 vCPUs (AMD EPYC)."]}